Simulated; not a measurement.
{"formula": "La3AuZn3", "space_group": "Imm2", "property": "electric field gradients and quadrupole couplings", "method": {"name": "r²SCAN", "program": "dft", "known_error": "These runs use's own PAW data, which differ from the ground state's."}, "notes": ["The gradients are for atoms at rest. Vzz is the tensor's principal value of largest size. A coupling is the size of eQVzz/h, for the isotope's tabulated quadrupole moment Q (Stone, IAEA, INDC(NDS)-0833, 2021). A site's number counts its element's sites in the structure's order.", "Spin–orbit coupling is left out, which can move the gradients at and beside Au. In our tests it moved some heavy elements' by next to nothing, and Bi's in Bi₂Se₃ by over half."], "caution": "The crystal's structure or ground state is in some doubt; see the notes after the results.", "values": {"sites": {"La1": {"Vzz_1e21_V_per_m2": 6.8, "asymmetry": 0.17, "isotope": "139La", "quadrupole_coupling_size_MHz": 33.9, "highest_NQR_line_MHz": 7.24}, "La2": {"Vzz_1e21_V_per_m2": 6.79, "asymmetry": 0.17, "isotope": "139La", "quadrupole_coupling_size_MHz": 33.8, "highest_NQR_line_MHz": 7.22}, "La3": {"Vzz_1e21_V_per_m2": 5.87, "asymmetry": 0.77, "isotope": "139La", "quadrupole_coupling_size_MHz": 29.2, "highest_NQR_line_MHz": 5.87}, "Au": {"Vzz_1e21_V_per_m2": 43.1, "asymmetry": 0.19, "Vzz_axis": "along a", "isotope": "197Au", "quadrupole_coupling_size_MHz": 569, "highest_NQR_line_MHz": 286}, "Zn1": {"Vzz_1e21_V_per_m2": 6.85, "asymmetry": 0.02, "isotope": "67Zn", "quadrupole_coupling_size_MHz": 20.2, "highest_NQR_line_MHz": 6.06}, "Zn2": {"Vzz_1e21_V_per_m2": 6.85, "asymmetry": 0.26, "isotope": "67Zn", "quadrupole_coupling_size_MHz": 20.2, "highest_NQR_line_MHz": 5.98}, "Zn3": {"Vzz_1e21_V_per_m2": 7.81, "asymmetry": 0.25, "isotope": "67Zn", "quadrupole_coupling_size_MHz": 23.0, "highest_NQR_line_MHz": 6.83}}}, "structure": {"cell": {"a": 3.81, "b": 4.597, "c": 20.301}, "sites": [["La", "2a", 0, 0, 0], ["La", "2a", 0, 0, 0.3778], ["La", "2b", 0, 0.5, 0.1859], ["Au", "2b", 0, 0.5, 0.6239], ["Zn", "2a", 0, 0, 0.5495], ["Zn", "2a", 0, 0, 0.8228], ["Zn", "2b", 0, 0.5, 0.7553]], "relaxed_in": "r²SCAN", "starting_structure": "a calculated one from the Alexandria database"}, "ground_state": {"method": "r²SCAN", "program": "dft", "energy_above_hull_meV_per_atom": 50, "magnetic_order": "none", "kind_of_order_is_decided_in_this_method": false}, "notes_on_the_results": {"notes": ["By Löwdin's projections in the DFT code, Au's d orbitals hold 9.61 electrons, and dxy + dx²−y² − (dxz + dyz)/2 − dz² is −0.01, with z along the axis of Vzz. These counts move charge from anions to cations, so they compare only between sites with like neighbours, and to about 0.03 electron. A positive imbalance makes Vzz more positive, but uneven p orbitals, which aren't counted, often outweigh it.", "The gradient at Au is less sure than the known error says. Those of linear gold(I) were 11 to 38% too small, and those of square-planar gold(III) up to 1.9 mm/s off, most of all where the measured one is near zero.", "At La1, La2, La3, Zn1, Zn2 and Zn3, a coarser mesh of k-points may change the gradient by up to a quarter, or by 0.04 × 10²¹ V/m² where it is small.", "The remaining notes are on the crystal's structure and ground state.", "The magnetic order is undecided, since the lowest states are too close to rank with confidence."]}, "run_times": {"this_property": ["r²SCAN single point with electric field gradients (7 atoms, 2,352 k-points): 4.8 min on 4 vCPUs (Intel Xeon).", "r²SCAN single point with electric field gradients on a coarser k-mesh as a check (7 atoms, 1,296 k-points): 60 s on 4 vCPUs (Intel Xeon).", "r²SCAN single point (7 atoms, 560 k-points): 58 s on 4 vCPUs (AMD EPYC).", "Together these used 27 vCPU-minutes."]}}